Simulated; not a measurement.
{"formula": "LiBH4", "space_group": "Pnma", "property": "an error bar on a formation energy", "method": {"name": "BEEF-vdW's ensemble, starting from the crystal as relaxed in r²SCAN", "program": "VASP 6.6.1", "settings": {"compare": "elements"}, "run_in": "BEEF-vdW", "as_run": ["Energies in BEEF-vdW, by VASP. Each spread is one standard deviation over its ensemble of functionals, with the structures and densities held.", "The crystal was relaxed again in BEEF-vdW, and its volume grew by 4.1%."], "by_quantity": ["formation energy: BEEF-vdW, with its ensemble's spread"], "in_general": "The crystal, its elements and competing phases are relaxed in BEEF-vdW, which has an ensemble of variants (Wellendorff et al., 2012). All variants are GGAs with the same dispersion, so their spread misses shared errors. Of our 124 nonmagnetic compounds, 65% had a measured enthalpy within one spread. BEEF-vdW's formation enthalpies averaged 0.18 eV per atom too shallow for insulators, 0.12 for carbides, nitrides and borides, and about right for intermetallics. VASP gives the energies, their parts, forces and stresses, and ASE makes the ensemble's members from the parts. Our own scripts step the structures to their minima, take differences between phases, and work out the members' spread and shares."}, "notes": ["Energies in BEEF-vdW, by VASP. Each spread is one standard deviation over its ensemble of functionals, with the structures and densities held.", "It wasn't set against any competing phase."], "values": {"formation_energy_in_BEEF-vdW_in_eV_per_atom": -0.327, "spread_of_the_formation_energy_over_BEEF-vdW's_ensemble_in_eV_per_atom": 0.104}, "structure": {"cell": {"a": 7.189, "b": 4.369, "c": 6.548}, "sites": [["Li", "4c", 0.1563, 0.25, 0.1138], ["B", "4c", 0.3105, 0.25, 0.4257], ["H", "4c", 0.4038, 0.25, 0.2695], ["H", "4c", 0.4105, 0.25, 0.5757], ["H", "8d", 0.2099, 0.0258, 0.4243]], "relaxed_in": "r²SCAN", "starting_structure": "a calculated one from the Materials Project"}, "notes_on_the_results": {"notes": ["The crystal was relaxed again in BEEF-vdW, and its volume grew by 4.1%.", "Formation energy: −0.327 eV per atom, with a spread of 0.104, from bcc Li (space group Im-3m), α-rhombohedral B (space group R-3m) and H₂ molecules."], "on_the_method": {"uncertainty_of_the_calculation": {"formation energy": "0.1 eV per atom"}}}, "run_times": {"this_calculation": ["VASP, BEEF-vdW single point, 2 runs (24 atoms): 21 s (24 k-points, light settings) and 29 s (90 k-points) on 32 vCPUs.", "The learned potential PET-OMat, finite-difference Hessian to precondition DFT's relaxation (24 atoms): 12 s on 4 vCPUs (Intel Xeon).", "VASP, BEEF-vdW relaxation (24 atoms, 24 k-points, 5 steps): 61 s on 32 vCPUs (Intel Xeon).", "VASP, BEEF-vdW single point with its error ensemble (24 atoms, 90 k-points): 51 s on 32 vCPUs (AMD EPYC).", "VASP, BEEF-vdW single point with its error ensemble, 3 runs: from 11 s (1 atom, 18×18×18 k-mesh) to 2.4 min (2 atoms, 1 k-point) on 16 vCPUs (AMD EPYC), summing to 3.2 min.", "Together these used 2.3 vCPU-hours."]}}